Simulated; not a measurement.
{"formula": "Ba2ScV3O11", "space_group": "P2_1/c", "property": "orbital make-up of the electronic states", "method": {"name": "r²SCAN, with Löwdin's projections of the states", "program": "our DFT code", "known_error": "In our tests on 61 crystals, our DFT code and VASP agreed within 0.05 eV on a centre and 1 point on a share nine times in ten, but another choice of orbitals often changes a share by 10 to 60% of itself, and typically moves a centre by 0.1 eV, or by 0.3 for an early metal's d and 0.7 for a metal's p."}, "notes": ["Our DFT code projects the states on free atoms' orbitals, made orthogonal by Löwdin's method, and our own script averages over energy, so counts and shares are approximate.", "A shell's centre is the mean energy of the middle 80% of its filled states, over all its element's atoms, and its marks are the means around their 10% and 90% points. Its count includes its share of the bonds, so a formally empty shell has one too.", "What a shell has below the lowest energy that is counted, as in the 2s bands of N, O and F, is left out, so its count can be short.", "Energies are from the valence-band top, and states are counted down to −12 eV, or −17 for Ba 5p. A shell may have gaps between its marks, so its centre is a mean and needn't be a level. Weight in a distant band can pull a mark far out, and the centre too.", "The shares of the highest filled and the lowest empty state are means over any states that are degenerate with them. Those within 0.3 eV can differ, since a flatter band nearby can outweigh that state.", "The rest of the states lies in shells that aren't named, such as most elements' outer s, or in no orbital, as between the atoms. Most metals' empty p shells aren't projected on, so their neighbours' counts and shares take in part of that weight.", "The empty d shell of Ba is projected on for the shares, and not for the counts.", "The d shells of Ba and Sc are wide enough to take in part of the neighbours' states, so their weight in the filled states can be too high.", "These states are calculated without spin–orbit coupling, which would split Ba 5p.", "The remaining notes are on the crystal's structure and ground state.", "In our tests on thirteen oxides of pentavalent V, the gap in r²SCAN was from 13% narrower than the measured one to 30% wider, and more often wider."], "caution": "The crystal's structure or ground state is in some doubt; see the notes after the results.", "structure": {"cell": {"a": 12.024, "b": 7.664, "c": 11.356, "beta": 103.1}, "sites": [["Ba", "4e", 0.0559, 0.2435, 0.3897], ["Ba", "4e", 0.2745, 0.7322, 0.9431], ["Sc", "4e", 0.4977, 0.541, 0.7635], ["V", "4e", 0.1868, 0.0134, 0.1699], ["V", "4e", 0.1936, 0.0257, 0.6725], ["V", "4e", 0.4061, 0.2504, 0.9552], ["O", "4e", 0.1119, 0.5656, 0.7652], ["O", "4e", 0.1197, 0.5599, 0.0429], ["O", "4e", 0.123, 0.559, 0.5335], ["O", "4e", 0.1346, 0.5495, 0.2812], ["O", "4e", 0.1674, 0.2551, 0.6624], ["O", "4e", 0.2842, 0.138, 0.4303], ["O", "4e", 0.3237, 0.565, 0.7073], ["O", "4e", 0.3338, 0.5348, 0.1966], ["O", "4e", 0.3796, 0.0426, 0.9732], ["O", "4e", 0.4722, 0.2274, 0.3293], ["O", "4e", 0.5015, 0.1694, 0.5864]], "relaxed_in": "r²SCAN", "starting_structure": "a calculated one from the Materials Project"}, "values": {"filled_shells": {"Ba 5p": {"electrons_per_atom": 5.9, "centre_eV": -9.94, "lower_mark_eV": -10.2, "upper_mark_eV": -9.0}, "Sc 3d": {"electrons_per_atom": 1.1, "centre_eV": -2.58, "lower_mark_eV": -3.6, "upper_mark_eV": -0.9}, "V 3d": {"electrons_per_atom": 3.0, "centre_eV": -2.98, "lower_mark_eV": -3.9, "upper_mark_eV": -1.9}, "O 2p": {"electrons_per_atom": 4.9, "centre_eV": -1.97, "lower_mark_eV": -3.5, "upper_mark_eV": -0.5}}, "shares_within_0.3_eV_of_the_valence_band_top_percent": {"O 2p": 96, "Ba 5d": 1, "V 3d": 1, "the rest": 2}, "shares_within_0.3_eV_of_the_conduction_band_bottom_percent": {"V 3d": 69, "O 2p": 22, "Sc 3d": 4, "Ba 5d": 1, "the rest": 3}, "shares_of_the_highest_filled_state_percent": {"O 2p": 96, "V 3d": 1, "Ba 5d": 1, "the rest": 2}, "shares_of_the_lowest_empty_state_percent": {"V 3d": 72, "O 2p": 19, "Sc 3d": 3, "Ba 5d": 3, "the rest": 3}}, "ground_state": {"method": "r²SCAN", "program": "our DFT code", "energy_above_hull_meV_per_atom": 12, "magnetic_order": "none"}, "notes_on_the_results": {"notes": ["The highest energy at which Ba 5p holds most of the states is −9.69 eV, and the next band begins 5.15 eV above that.", "The remaining notes are on the crystal's structure and ground state.", "The crystal's relaxation moved far from the starting structure."]}, "run_times": {"this_property": ["Our DFT code, r²SCAN single point with density of states, 2 runs (68 atoms, 36 k-points, 200-point k-mesh for the density of states): 9.1 to 9.5 min each on 16 vCPUs (Intel Xeon).", "Of these, the runs added for the analysis of the shells (methods run: r²SCAN) used 2.5 vCPU-hours.", "Of these, the runs added for the analysis of the band edges (methods run: r²SCAN) used 2.4 vCPU-hours.", "A calculation may also rest on runs that weren't added for it."]}}